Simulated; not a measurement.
{"formula": "GaOF", "space_group": "P4_12_12", "property": "elastic stiffness", "method": {"name": "r²SCAN, from the stresses under strains of about 1% with the atoms relaxed, at 0 K", "program": "dft", "known_error": "In our tests of r²SCAN on semiconductors and insulators without moments, the bulk modulus was typically 6% from the measured one (167 crystals), and the shear modulus 4%, mostly too high (57)."}, "notes": ["The constants are the independent ones, in Voigt's notation, with x along a and y in the plane of a and b.", "The first three moduli are a polycrystal's, as Hill's means of Reuss's and Voigt's bounds, and they give the sound speeds and the Debye temperature. The hydrostatic bulk modulus is a single crystal's, in the limit of zero pressure. The minimum conductivity is Cahill's estimate of what vibrations alone would carry in the same solid fully disordered, at high temperature, and isn't the crystal's.", "An elastically stable crystal can still have unstable vibrations.", "The remaining notes are on the crystal's structure and ground state.", "The gap in r²SCAN is typically 20 to 30% too narrow, by our tests."], "caution": "Some of these results are doubtful; see the notes after them.", "structure": {"cell": {"a": 4.886, "c": 5.604}, "sites": [["Ga", "4a", 0.0648, 0.0648, 0], ["O", "4a", 0.3328, 0.3328, 0], ["F", "4a", 0.6895, 0.6895, 0]], "relaxed_in": "r²SCAN", "starting_structure": "a calculated one, made by putting other elements into a structure from the Materials Project or the Crystallography Open Database and relaxing it with the learned potential PET-OMat"}, "values": {"bulk_modulus_GPa": 93.5, "shear_modulus_GPa": 31.4, "young_modulus_GPa": 84.7, "poisson_ratio": 0.35, "elastically_stable": true, "elastic_constants_GPa": {"C11": 82.8, "C12": 65.7, "C13": 124, "C33": 349, "C44": 57.5, "C66": 23.5}, "density_g_per_cm3": 5.2, "hydrostatic_bulk_modulus_GPa": 60.0, "bulk_modulus_bounds_GPa": [60.0, 127], "shear_modulus_bounds_GPa": [21.7, 41.1], "universal_anisotropy_index": 5.6, "bulk_over_shear_modulus": 2.98, "young_moduli_along_x_y_z_GPa": [26.6, 26.6, 142], "linear_compressibilities_along_x_y_z_per_TPa": [10.7, 10.7, -4.73], "longitudinal_sound_speed_km_per_s": 5.1, "transverse_sound_speed_km_per_s": 2.46, "mean_sound_speed_km_per_s": 2.76, "debye_temperature_K": 368, "minimum_lattice_thermal_conductivity_W_per_m_K": 1.1}, "ground_state": {"method": "r²SCAN", "program": "dft", "energy_above_hull_meV_per_atom": 14, "magnetic_order": "none"}, "notes_on_the_results": {"notes": ["The crystal is so anisotropic that its polycrystal's moduli are only a rough guide."]}, "run_times": {"this_property": ["r²SCAN relaxation in a fixed cell for the elastic constants, 5 runs (12 atoms, 150 k-points): from 12 s to 77 s (both of those: 4 steps) on 4 vCPUs, summing to 3.6 min."]}}